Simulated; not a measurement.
{"formula": "LiC2O2", "space_group": "C2/m", "property": "refractive index and optical absorption", "method": {"name": "r²SCAN by independent particles, moved to HSE06's gap, without excitons, local fields, phonons or spin–orbit coupling", "program": "dft", "known_error": "In our tests on 54 crystals with direct gaps over 1.2 eV, it missed the refractive index measured below the gap by 3% on average, while Abbe numbers were about a quarter too high, and absorption near the edge was often only half the measured."}, "notes": ["Local fields, which are strong in a molecule or a molecular ion, would lower the index most along its bonds, and can halve the birefringence, though they hardly changed a carbonate's.", "The onsets share the error of HSE06's gap. In our tests on 150 semiconductors to which it gave 1 to 4 eV, HSE06 missed the measured gap by 0.3 eV on average, and was up to about 1 eV too narrow in ionic ones.", "Coordinates of k are in the reciprocal axes of the conventional cell.", "The remaining notes are on the crystal's structure and ground state.", "The gap in r²SCAN is typically 20 to 30% too narrow, by our tests."], "structure": {"cell": {"a": 7.126, "b": 9.53, "c": 3.294, "beta": 101.2}, "sites": [["Li", "4g", 0, 0.1459, 0], ["C", "4h", 0, 0.3914, 0.5], ["C", "4i", 0.3603, 0, 0.334], ["O", "4h", 0, 0.2597, 0.5], ["O", "4i", 0.1925, 0, 0.1342]], "relaxed_in": "r²SCAN", "starting_structure": "a calculated one from the Materials Project"}, "values": {"refractive_index_at_long_wavelengths": 1.8, "electronic_permittivity": 3.24, "refractive_index_at_589_nm": 1.86, "refractive_index_at_589_nm_by_polarisation": {"at 22° from c": 1.48, "along b": 2.02, "at 34° from a": 2.03}, "birefringence_at_long_wavelengths": 0.486, "birefringence_at_589_nm": 0.55, "abbe_number": 17, "onset_of_direct_absorption_at_1_per_μm_eV": 4.06, "onset_above_band_gap_eV": 0.36, "onset_of_direct_absorption_at_10_per_μm_eV": 4.68, "direct_absorption_at_589_nm_per_μm": 0, "efficiency_of_an_ideal_solar_cell_0.5_μm_thick_by_direct_absorption_percent": 0.0}, "ground_state": {"method": "r²SCAN", "program": "dft", "energy_above_hull_meV_per_atom": 294, "magnetic_order": "none"}, "notes_on_the_results": {"notes": ["Every transition is moved up by 1.14 eV, which makes the least direct gap 4.05 eV, as in HSE06. The band gap in HSE06 is 3.70 eV, and without phonons nothing is absorbed between the two.", "The transition across r²SCAN's least direct gap, at a point near k = (0, 0.5, 0.5), is weak: its Kane energy 2|p|²/m is 0.09 eV, as a mean over polarisations. The first transition at that point whose mean Kane energy is 1 eV or more lies 0.80 eV higher.", "Some polarisation reaches 1 per μm at 4.05 eV, and at 4.65 eV all of them do, a spread of 0.59 eV. The first polarisation lies along b and the last at 34° from c, 90° apart.", "Up to 11 eV, the mean ε₂, smoothed by 0.1 eV, has peaks of 9.4 at 5.0 eV, 0.37 at 7.1 eV and 4.3 at 8.3 eV."]}, "run_times": {"this_property": ["HSE06 single point with band energies (10 atoms, 96 k-points, bands at 2 k-points): 16 s on 16 vCPUs (Intel Xeon).", "r²SCAN single point with independent-particle optics (10 atoms, 160 k-points, 80-point k-mesh for the optics, 50 bands, k·p interpolation between the k-points): 23 s on 4 vCPUs (AMD EPYC).", "r²SCAN single point with independent-particle optics (10 atoms, 160 k-points, 1 k-point for the optics, 16 empty bands): 8 s on 4 vCPUs (AMD EPYC).", "Together these used 6.3 vCPU-minutes."]}}